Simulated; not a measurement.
{"formula": "Sr3AlP3", "space_group": "Cmce", "property": "point defect", "of": {"defect": "P on Al's site"}, "method": {"name": "HSE06 supercell at one k-point, with the atoms held where r²SCAN+rVV10 left them after a search in PBEsol, and corrected for its size", "program": "VASP 6.6.1, with our DFT code for the band gap and the permittivities, and pydefect 0.10.1 for the correction"}, "notes": ["Charges from +2 to −2 were calculated, in a supercell of 56 atoms whose images lie 9.9 Å apart. There, at one mean-value k-point, away from Γ, VASP relaxed 18 defect structures with PBEsol, and then, with r²SCAN+rVV10, the best at each charge that the defect held. A relaxation stops, often at its first step in the second functional, once it is predicted to gain under 4 meV more in the first or 8 meV in the second, and that gain is counted. One that runs out of steps may have up to 50 meV left. The size correction (after Kumagai and Oba) uses a static permittivity of 14.5 to 16.3 by axis.", "Only the nearest neighbours are listed, so longer bonds may be left out.", "The remaining notes are on the crystal's structure and ground state.", "The gap in r²SCAN+rVV10 is typically 20 to 30% too narrow, by our tests."], "caution": "Some of these results are doubtful; see the notes after them.", "structure": {"cell": {"a": 18.642, "b": 6.435, "c": 12.372}, "sites": [["Sr", "8f", 0, 0.1688, 0.1529], ["Sr", "16g", 0.1772, 0.1848, 0.8684], ["Al", "8d", 0.4159, 0, 0], ["P", "8f", 0, 0.2075, 0.4003], ["P", "16g", 0.1576, 0.2004, 0.6189]], "relaxed_in": "r²SCAN+rVV10", "starting_structure": "a calculated one from the Alexandria database"}, "values": {"host_band_gap_eV": 1.79, "stable_charges": [2, 0, -1], "transition_levels": [{"charges": "+2/0", "above_valence_band_eV": 0.98, "below_conduction_band_eV": 0.81}, {"charges": "0/-1", "above_valence_band_eV": 1.74, "below_conduction_band_eV": 0.06}]}, "ground_state": {"method": "r²SCAN+rVV10", "program": "our DFT code", "energy_above_hull_meV_per_atom": 0, "magnetic_order": "none"}, "notes_on_the_results": {"notes": ["VASP then ran HSE06 on five of the defect's structures and on the perfect cell, with the atoms held. Those are the states that were stable in r²SCAN or might become so, and the hybrid hasn't tested any other charge. The valence-band top is the perfect cell's highest level, moved by r²SCAN's step from its k-point to the true top, and the gap of 1.8 eV is HSE06's by our DFT code.", "As the Fermi level rises through the gap, the defect's charge goes from +2 to 0, then −1. (+2/0) lies 0.98 eV above the valence-band top and 0.81 eV below the conduction-band bottom. It takes more than one electron at once (negative U), and there the charge +1 lies 0.12 eV higher. (0/−1) lies 1.74 eV above the valence-band top and 0.06 eV below the conduction-band bottom.", "Counting from the valence-band top, the study from r²SCAN+rVV10's energies, in the same gap, has (+2/0) at 0.94 eV; (0/−1) at 1.63 eV.", "At a charge of +2, it has 4 P at 2.19 to 2.22 Å, where Al had 4 P at 2.39 Å. At a charge of 0, it has 3 P at 2.21 Å, where Al had 4 P at 2.39 Å (of which 1 P is now 3.15 Å away), and lies 0.4 Å off the site. At a charge of −1, with one unpaired electron and 63% of the atoms' spin on four P, it has 3 P at 2.27 to 2.30 Å, where Al had 4 P at 2.39 Å (of which 1 P is now 3.26 Å away), and lies 0.5 Å off the site.", "The level (0/−1) lies so near the conduction-band bottom that the charge −1 may not be stable.", "The remaining notes are on the crystal's structure and ground state.", "Learned potentials relaxed some other structures of this formula and put them higher, and DFT didn't calculate them, so one may still be lower."], "on_the_method": {"known_error": "This sort of defect wasn't checked systematically, but donors' levels deeper than 0.1 eV were 0.3 eV from measured ones on average, and anion vacancies' 0.5 eV."}}, "run_times": {"this_property": ["Our DFT code, r²SCAN single point (28 atoms, 12 k-points): 15 s on 4 vCPUs (AMD EPYC).", "Our DFT code, r²SCAN single point (28 atoms, 48 k-points): 19 s on 16 vCPUs (AMD EPYC).", "Our DFT code, r²SCAN single point with band energies (28 atoms, 12 k-points, bands at 31 k-points): 17 s on 16 vCPUs (AMD EPYC).", "Our DFT code, r²SCAN single point with band energies (28 atoms, 12 k-points, bands at 4 k-points): 19 s on 4 vCPUs (AMD EPYC).", "Our DFT code, HSE06 single point (28 atoms, 12 k-points): 90 s on 32 vCPUs (AMD EPYC).", "Our DFT code, r²SCAN single point with band energies (28 atoms, 45 k-points, bands at 4 k-points): 10 s on 16 vCPUs (AMD EPYC).", "Our DFT code, r²SCAN DFPT Γ-point phonons, permittivity and Born charges with their ground state (28 atoms, 45 k-points, further k-points of its own for the field's response): 3.6 min on 16 vCPUs (AMD EPYC).", "pydefect, finite-size charge corrections, 21 runs: 2 to 4 s each on 4 vCPUs, summing to 64 s.", "Its runs, timed or not, include those on the perfect crystal, and the semilocal search for the defect's structures."]}}